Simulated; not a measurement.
{"formula": "NaBa4F10", "space_group": "C2/m", "property": "electric field gradients and quadrupole couplings", "method": {"name": "r²SCAN", "program": "dft", "known_error": "In our tests on 74 crystals, none a known magnet or with a U, 83 quadrupole couplings lay typically 10% from the measured ones, but small ones can be far off, and in four salts with nearly degenerate d orbitals Fe's Mössbauer splittings were mostly 1.6 to 3 times too large."}, "notes": ["The gradients are for atoms at rest. Vzz is the tensor's principal value of largest size. A coupling is the size of eQVzz/h, for the isotope's tabulated quadrupole moment Q (Stone, IAEA, INDC(NDS)-0833, 2021). A site's number counts its element's sites in the structure's order.", "The gradients are those of the magnetic state, whose order, uneven filling of the orbitals or slight distortion can give a site a gradient or an asymmetry that the structure's symmetry forbids. Where it makes a site's atoms differ, the largest is given. An NQR line leaves out the hyperfine field of that order, which would split it.", "The remaining notes are on the crystal's structure and ground state.", "Where the moments lie on non-metals, the gap in r²SCAN can be far narrower than a hybrid functional's.", "r²SCAN can choose the wrong magnetic order, or give one to a crystal that really has none."], "caution": "Some of these results are doubtful; see the notes after them.", "values": {"sites": {"Na": {"Vzz_1e21_V_per_m2": 1.75, "asymmetry": 0.91, "Vzz_axis": "at 89° to its shortest bond (to F)", "isotope": "23Na", "quadrupole_coupling_size_MHz": 4.4, "highest_NQR_line_MHz": 2.48}, "Ba1": {"Vzz_1e21_V_per_m2": -0.43, "asymmetry": 0.45, "isotope": "137Ba", "quadrupole_coupling_size_MHz": 2.43, "highest_NQR_line_MHz": 1.26}, "Ba2": {"Vzz_1e21_V_per_m2": 5.68, "asymmetry": 0.04, "isotope": "137Ba", "quadrupole_coupling_size_MHz": 32.4, "highest_NQR_line_MHz": 16.2}, "F1": {"Vzz_1e21_V_per_m2": -0.29, "asymmetry": 0.49}, "F2": {"Vzz_1e21_V_per_m2": -0.047, "asymmetry": 0.15}, "F3": {"Vzz_1e21_V_per_m2": -0.059, "asymmetry": 0.74}, "F4": {"Vzz_1e21_V_per_m2": 25.1, "asymmetry": 0.01}, "F5": {"Vzz_1e21_V_per_m2": 0.156, "asymmetry": 0.45}}}, "structure": {"cell": {"a": 7.525, "b": 4.374, "c": 16.963, "beta": 96.85}, "sites": [["Na", "2a", 0, 0, 0], ["Ba", "4i", 0.1954, 0, 0.6067], ["Ba", "4i", 0.4138, 0, 0.1804], ["F", "4i", 0.0654, 0, 0.1301], ["F", "4i", 0.1529, 0, 0.447], ["F", "4i", 0.238, 0, 0.7653], ["F", "4i", 0.3757, 0, 0.0115], ["F", "4i", 0.4561, 0, 0.339]], "relaxed_in": "r²SCAN", "starting_structure": "a calculated one from the Alexandria database"}, "ground_state": {"method": "r²SCAN", "program": "dft", "energy_above_hull_meV_per_atom": 12, "magnetic_order": "ferromagnetic", "kind_of_order_is_decided_in_this_method": false}, "notes_on_the_results": {"notes": ["Where the asymmetry is near 1, Vzz's sign and axis say little.", "The remaining notes are on the crystal's structure and ground state.", "The crystal's relaxation began in space group R-3m with 15 atoms in the primitive cell, and didn't keep that symmetry.", "The magnetic order is undecided, since an order that lay near or below parallel spins in rougher runs has no final run on this structure."]}, "run_times": {"this_property": ["r²SCAN single point with electric field gradients (30 atoms, 70 k-points, spin-polarised): 60 s on 16 vCPUs (Intel Xeon)."]}}